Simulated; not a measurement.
{"formula": "ZrTeSe", "space_group": "P3m1", "property": "Bader charges", "method": {"name": "r²SCAN+rVV10, with Bader's analysis of the density", "program": "our DFT code", "known_error": "In our tests on over 100 crystals, our DFT code's and VASP's mean charges of an element differed by 0.01 e in the median, and by about 0.3 e at most, in perchlorates, where our DFT code's match a calculation with all the electrons."}, "notes": ["A Bader charge is not an oxidation state: in a salt it's usually smaller, and in an alloy it also counts how the atoms share the space.", "Our own script averages the atoms' charges, and gives any maximum of the density on a bond between two like atoms of a non-metal or metalloid to those atoms.", "Electrons between the atoms, as in an electride, count as an atom's unless the density has a maximum there.", "The values leave out spin–orbit coupling."], "caution": "The crystal's structure or ground state is in some doubt; see the notes after the results.", "values": {"mean_charges_e": {"Zr": 1.89, "Te": -0.84, "Se": -1.05}, "mean_basin_volumes_Å3": {"Zr": 14.2, "Te": 38.2, "Se": 32.7}}, "structure": {"cell": {"a": 3.892, "c": 6.49}, "sites": [["Zr", "1a", 0, 0, 0], ["Te", "1b", "1/3", "2/3", 0.2857], ["Se", "1c", "2/3", "1/3", 0.7734]], "relaxed_in": "r²SCAN+rVV10", "starting_structure": "a calculated one, made by putting other elements into a structure from the Materials Project or the Crystallography Open Database and relaxing it with the learned potential PET-OMat"}, "ground_state": {"method": "r²SCAN+rVV10", "program": "our DFT code", "energy_above_hull_meV_per_atom": 3, "magnetic_order": "none"}, "notes_on_the_results": {"notes": ["The remaining notes are on the crystal's structure and ground state.", "The ground state's bands, in r²SCAN+rVV10, touch or overlap only slightly, and that functional can close a real gap.", "Spin–orbit coupling takes the ground state's density of states at the Fermi level from 0.06 to 0.12 per eV per atom."]}, "run_times": {"this_property": ["Our DFT code, r²SCAN+rVV10 single point with Bader charges (3 atoms, 2,890 k-points): 24 s on 4 vCPUs (AMD EPYC)."]}}